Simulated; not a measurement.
{"formula": "Ca2ZnSi2O7", "space_group": "P-42_1m", "property": "relaxed structure and ground state", "method": {"name": "r²SCAN0", "program": "dft", "in_general": "The crystal is relaxed with density functional theory in a plane-wave PAW code, using r²SCAN0, a hybrid of r²SCAN with a quarter of exact exchange, with spin. DFT starts from a learned potential's guess (PET-MAD or PET-OMat) where that lies near the starting structure, and from the starting structure too where the guess goes far. A few collinear magnetic orders are tried wherever a moment survives, and the relaxation keeps the starting symmetry unless such an order lowers it. All this is at 0 K, for perfectly ordered crystals, without zero-point energy, spin–orbit coupling, a Hubbard U or long-range dispersion forces. Here r²SCAN relaxes each crystal first and searches its magnetic orders. r²SCAN0 then relaxes it again on a coarser k-mesh, and its energy is corrected to the usual mesh by the change that r²SCAN shows between the two. In HSE06, where we tested it, that leaves an error of about 2 meV per atom in an insulator, and up to 20 in a metal. Where both functionals give a crystal no moments and a gap of over 0.15 eV, and r²SCAN shows that the coarser mesh displaces its structure, that is corrected in the same way."}, "values": {"volume_Å3_per_atom": 12.54, "density_g_per_cm3": 3.46, "formation_energy_eV_per_atom": -3.055, "band_gap_eV": 7.06, "least_direct_gap_eV": 7.42, "magnetic_order": "none"}, "structure": {"cell": {"a": 7.779, "c": 4.975}, "sites": [["Ca", "4e", 0.1683, 0.6683, 0.497], ["Zn", "2a", 0, 0, 0], ["Si", "4e", 0.3593, 0.8593, 0.0665], ["O", "2c", 0, 0.5, 0.8174], ["O", "4e", 0.3584, 0.8584, 0.7474], ["O", "8f", 0.0822, 0.1857, 0.7808]], "relaxed_in": "r²SCAN0", "starting_structure": "a measured one from the Crystallography Open Database", "before_relaxation": {"space_group": "P-42_1m", "cell": {"a": 7.828, "c": 5.014}, "sites": [["Ca", "4e", 0.1678, 0.6678, 0.4939], ["Zn", "2a", 0, 0, 0], ["Si", "4e", 0.3607, 0.8607, 0.0606], ["O", "2c", 0, 0.5, 0.8229], ["O", "4e", 0.36, 0.86, 0.7449], ["O", "8f", 0.0818, 0.1885, 0.7847]]}}, "measured": ["Measured at an unlisted temperature: a = 7.828 Å and c = 5.014 Å (Louisnathan, Zeitschrift für Kristallographie 130, 427, 1969; COD 9008187). The relaxed volume is 2.0% smaller. In the measured cell, the relaxed fractional coordinates put every atom within 0.04 Å of its measured place."], "notes_on_the_results": {"notes": ["Relaxed Ca₂ZnSi₂O₇: space group P-42_1m, 24 atoms in the primitive cell, 12.54 Å³ per atom, 3.46 g/cm³", "Neighbours: Ca has 8 O at 2.39 to 2.71 Å. Zn has 4 O at 1.92 Å [ZnO₄ tetrahedron]. Si has 4 O (1 at 1.59, 2 at 1.62 and 1 at 1.65 Å) [SiO₄ tetrahedron, angles 102 to 118°]. O1 has 2 Si at 1.65 Å (139° apart) and 2 Ca at 2.44 Å. O2 has 1 Si at 1.59 Å and 3 Ca (1 at 2.43 and 2 at 2.71 Å). O3 has 1 Si at 1.62 Å, 1 Zn at 1.92 Å (Si–O–Zn 117°) and 2 Ca at 2.39 and 2.66 Å. The shortest Ca–Si distance is 3.00 Å, Zn–Si 3.02 Å, Si–Si 3.10 Å, Ca–Ca 3.70 Å and Ca–Zn 3.81 Å.", "Formation energy: −3.055 eV per atom, from fcc Ca (space group Fm-3m), hcp Zn (space group P6_3/mmc), Si (space group Fd-3m) and O₂ molecules.", "Magnetism: no moments.", "r²SCAN had relaxed the crystal to 12.69 Å³ per atom.", "Band gap (r²SCAN0): 7.06 eV, indirect, from Z to Γ. The least direct gap is 7.42 eV, at Γ. On this structure r²SCAN's gap is 4.79 eV, and its least direct gap is 5.09 eV."]}, "run_times": {"this_calculation": ["The learned potential PET-MAD, first guess at the structure, which DFT may not use (24 atoms): 10 s on 4 vCPUs (Intel Xeon).", "r²SCAN single point, 4 runs (24 atoms): from 9 s (12 k-points) to 23 s (128 k-points) on 4 vCPUs, summing to 71 s.", "r²SCAN relaxation (24 atoms, 45 k-points, 5 steps): 11 s on 16 vCPUs (Intel Xeon).", "r²SCAN0 relaxation (24 atoms, 12 k-points, 5 steps): 25 s on 16 vCPUs (AMD EPYC).", "r²SCAN single point with band energies (24 atoms, 45 k-points, bands at 43 k-points): 18 s on 16 vCPUs (Intel Xeon).", "r²SCAN single point with band energies, 2 runs (24 atoms, 45 k-points): 16 s (bands at 7 k-points) and 22 s (bands at 13 k-points) on 4 vCPUs (AMD EPYC).", "r²SCAN0 single point (24 atoms, 16 k-points): 18 s on 16 vCPUs (Intel Xeon).", "Together these used 27 vCPU-minutes."]}}